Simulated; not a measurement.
{"material": "amorphous W₆₈Zr₃₂", "nominal_atomic_percent": {"W": 68.0, "Zr": 32.0}, "how_its_cells_were_made": "The learned potential PET-MAD-S 1.6 cooled 6 melts of about 100 atoms (starting temperature 2600 to 3100 K) at 21 to 24 K/ps, with its pressure corrected to DFT's, to 45% of their starting temperature, and then to 300 K in a few ps. VASP, in r²SCAN at one k-point, without spin, then relaxed each glass's atoms and volume at 0 K. So fast a quench leaves more disorder than a real glass has, and the composition may really crystallise or unmix.", "cells": 5, "density": {"method": "The volume that VASP's r²SCAN gave after the learned potential's quench.", "known_error": "Against 31 measured amorphous metals it was 3% high on average, and its root-mean-square error in a change was 9%.", "g_per_cm3": 13.8}, "resistivity": {"method": "Calculated by the Kubo–Greenwood formula, in r²SCAN without spin, by our plane-wave PAW DFT code, at 500 eV on a shifted 3×3×3 mesh. The formula's delta function is broadened to a half-width of 0.1 eV at 1/e of its height. The cells' conductivities are averaged over the axes and then over the cells. The structure is VASP's relaxed one, with no thermal motion, so the temperature enters only by the Fermi function. Spin–orbit coupling, localisation beyond the cell, and a real sample's impurities, voids and surfaces are left out.", "known_error": "It narrowly missed our bar on 93 measured amorphous metals with under 40% of Mn, Fe and Co. It was about 10% low on average, and the root-mean-square error of the logarithm was 26% (32% among films), against 53% for one constant. By a split made afterwards, the 71 that are based on transition metals give 21% against 28%, with 83% of clearly different pairs in the right order, where our bar is 85%. All ten that measure over 300 µΩ cm came out at 0.4 to 0.7 of that. Only one of the 93 held nitrogen, and none was a boride or phosphide of an early transition metal.", "numerical_tests": "In tests on other cells, a 4×4×4 mesh moved seven resistivities by −2 to +7%. In PBEsol, 200 atoms moved three glasses' by about 1%, and raised a better conductor's by 19%. Our own sum on VASP's matrix elements agreed within 3% in three cells, in r²SCAN and PBEsol.", "cautions": ["Some of these results are doubtful; see the notes after them."], "at_300_k_microohm_cm": 155.0, "its_standard_error_over_the_cells": 4.0, "by_cell_microohm_cm": {"1": 152.0, "2": 145.0, "3": 164.0, "4": 150.0, "5": 165.0}, "at_other_broadenings_microohm_cm": {"0.05 eV": 160.0, "0.2 eV": 147.0, "0.4 eV": 141.0}, "notes_on_the_results": {"cautions": ["In cells 1, 3 and 4, the program found no broadening at which the conductivity is level at 300 K.", "Among the checked alloys that were calculated at 100 to 200 µΩ cm, one constant did as well as this method (22%), so a small difference from another such alloy may not be real."]}}, "thermal_conductivity": {"method": "The electrons' part is from the same Kubo–Greenwood sums, in r²SCAN without spin, by our plane-wave PAW DFT code. The vibrations' part is by the harmonic theory of Allen and Feldman, in r²SCAN without spin, by our plane-wave PAW DFT code. That relaxed the atoms of cells 1 and 2 again, and found the force constants by perturbation theory, at 500 eV and Γ with the levels smeared by 0.2 eV. They were interpolated to 4×4×4 wavevectors, and the theory's delta function was given a standard deviation of 0.45 meV. The structure is frozen at every temperature. Anharmonicity and the long free paths of sound waves are left out.", "known_error": "It failed our check on 17 totals from laboratories, with a root-mean-square error of the logarithm of 44%, against 42% for a guess from one resistivity for all. Without one paper's three Fe–Sn films, whose values are indirect, those are 27 and 39%. By a split made afterwards, the seven non-magnetic ones, all bulk glasses of Zr or Pd, give 9 and 15%, but are too few to judge by. The electrons' part has the resistivity's error. In five non-magnetic glasses the vibrations' part was 0.4 to 0.8 of what the measured total leaves after the Wiedemann–Franz law. Only room temperature was compared.", "total_at_300_k_w_per_m_k": 5.37, "electrons_part_at_300_k_w_per_m_k": 4.83, "their_lorenz_number_v2_per_k2": 2.49e-08, "vibrations_part_at_300_k_w_per_m_k": 0.54, "total_by_temperature_w_per_m_k": {"100 K": 2.02, "150 K": 2.87, "200 K": 3.7, "250 K": 4.53, "300 K": 5.37, "400 K": 7.08, "500 K": 8.84, "600 K": 10.6}}, "thermopower": {"method": "The same Kubo–Greenwood sums, in r²SCAN without spin, by our plane-wave PAW DFT code.", "known_error": "It isn't converged in the mesh or the broadening, and halving or doubling that flipped its sign in about a third of 270 alloys. In three papers' nine glasses, eight of them based on Ca or Ga, its sign was right, and its root-mean-square error was 4 µV/K, against 6 for guessing zero. It didn't follow their changes with composition.", "at_300_k_microvolt_per_k": 4.2, "its_standard_error_over_the_cells": 2.0, "at_other_broadenings_microvolt_per_k": {"0.05 eV": 8.9, "0.2 eV": 1.8}}, "density_of_states": {"method": "Our sums over the same levels, in r²SCAN without spin, by our plane-wave PAW DFT code, each broadened by exp(−x²/s²) with s = 0.15 eV, and counting both spins.", "known_error": "It wasn't checked against measurements. A measured Sommerfeld coefficient is larger than the bare one, by the electrons' coupling to vibrations and spins.", "at_the_fermi_level_per_ev_and_atom": 0.79, "bare_sommerfeld_coefficient_mj_per_k2_and_mole_of_atoms": 1.9, "by_depth_below_the_fermi_level_per_ev_and_atom": {"0.5 eV": 0.96, "1 eV": 1.11, "1.5 eV": 1.22, "2 eV": 1.28, "2.5 eV": 1.22, "3 eV": 0.96, "3.5 eV": 0.79, "4 eV": 0.83, "4.5 eV": 0.7, "5 eV": 0.53, "5.5 eV": 0.24, "6 eV": 0.15, "6.5 eV": 0.12, "7 eV": 0.08, "7.5 eV": 0.06, "8 eV": 0.04}}, "thermodynamics": {"method": "Our harmonic sums over the modes of cells 1 and 2, in r²SCAN without spin, by our plane-wave PAW DFT code, at constant volume and with no part for electrons or spins.", "known_error": "They weren't checked against measurements. They leave out anharmonicity, expansion, the glass transition and the configurational entropy.", "heat_capacity_j_per_g_k": {"100 K": 0.117, "150 K": 0.139, "200 K": 0.148, "250 K": 0.153, "300 K": 0.155, "400 K": 0.158, "500 K": 0.159, "600 K": 0.16}, "vibrational_entropy_at_300_k_j_per_k_and_mole_of_atoms": 38.6, "zero_point_energy_mev_per_atom": 25.2}, "notes_on_the_results": {"remarks": ["One melt gave no relaxation. The relaxation stalled."]}, "run_times": ["r²SCAN ground state and Kubo–Greenwood sums in our DFT code, 5 runs (100 atoms): 298 to 423 s each on 16 vCPUs (AMD EPYC).", "r²SCAN relaxation, perturbation theory and Allen–Feldman sums in our DFT code, 2 runs (100 atoms): 827 to 1,016 s each on 16 vCPUs (AMD EPYC)."]}